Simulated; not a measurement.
{"formula": "SrMg2Cu2Sn2", "space_group": "R-3m", "property": "optical response and colour of a metal", "method": {"name": "r²SCAN", "program": "dft", "known_error": "In our tests on 21 metals, its reflectance near 633 nm missed the measured one by 4 percentage points in the median, but by 19 to 28 in copper, TiN and AuAl₂, and in an earlier test by 38 in VN."}, "notes": ["The spectrum is that of independent particles, without local fields or spin–orbit coupling. The free electrons' damping isn't calculated, but taken as 0.1 eV. The transitions between bands are smeared by 0.1 eV, and their lifetimes, which would smooth peaks and dips, are left out.", "A reflectance is a flat surface's at normal incidence, and the colour is that of its mirror reflection in daylight. They and ε are means over polarisations. The film is free-standing and has that mean ε, and the sunlight is AM1.5G. The sphere is far smaller than the wavelength, and a value for a range is a mean over photon energy.", "r²SCAN puts the filled d bands of Cu too high, so any transitions from them begin too low, in a true metal by some tenths of an eV.", "The lowest plasmon is taken as the first energy at which ε₁ rises through zero with an ε₂ under 2, or under 5 if that zero is sharp. The strongest peak of energy loss can lie far higher. Over 8 eV ε₁ often grazes zero, so the plasmon can be many eV wide, and another zero could have counted. Its energy hasn't been tested against measurement."], "values": {"unscreened_plasma_energy_of_free_electrons_eV": 4.02, "least_unscreened_plasma_energy_over_polarisations_eV": 3.08, "polarisation_of_plasmon_and_onset": "across c", "lowest_plasmon_eV": 12.28, "interband_onset_eV": null, "reflectance_percent": {"450 nm": 49, "550 nm": 47, "633 nm": 48, "650 nm": 47}, "permittivity_at_633_nm": {"ε1": 12, "ε2": 19}, "interband_ε2": {"0.5 eV": 4.6, "0.75 eV": 2.8, "1 eV": 3.1, "1.25 eV": 8.5, "1.5 eV": 10, "2 eV": 19, "3 eV": 24, "5 eV": 5.8}, "colour_CIELAB": {"L*": 74, "a*": 2, "b*": -2, "C*": 3}, "sunlight_absorbed_by_an_opaque_piece_percent": 53, "daylight_through_a_10_nm_film_percent": 24, "width_of_hyperbolic_range_eV": 0.04, "absorption_of_a_small_sphere_in_water_um2_per_um3": {"400 to 700 nm": 9.6, "700 to 1350 nm": 5.4}, "mean_interband_ε2_from_800_to_2500_nm": 5.6}, "structure": {"cell": {"a": 4.516, "c": 26.689}, "sites": [["Sr", "3a", 0, 0, 0], ["Mg", "6c", 0, 0, 0.1365], ["Cu", "6c", 0, 0, 0.4335], ["Sn", "6c", 0, 0, 0.2501]], "relaxed_in": "r²SCAN", "starting_structure": "a calculated one from the Alexandria database"}, "ground_state": {"method": "r²SCAN", "program": "dft", "energy_above_hull_meV_per_atom": 42, "magnetic_order": "none"}, "notes_on_the_results": {"notes": ["The free electrons' plasma energy is 4.02 eV (4.4 across c and 3.1 along c). The plasmon is given for light polarised across c, where the crystal conducts best. That polarisation's ε₁ first rises through zero at 0.97 eV, but with an ε₂ of 5.8 that is too damped to count as a plasmon. The lowest zero that is sharp, or has little loss, is the plasmon at 12.28 eV. By axis, the lowest plasmons are: none under 8 eV (a zero at 0.97 eV is too damped) across c and 0.79 eV along c.", "Up to 8 eV, the mean ε₂ of the transitions between bands has a local peak of 24 at 3.0 eV. For light polarised across c, the ε₂ of the transitions between bands is already over 1 at 0.3 eV, the lowest energy that is looked at, so no onset is given. A clear window, in which it stays under 1 just above the plasmon, is looked for only where the plasmon lies under 5 eV.", "Between 0.5 and 5 eV, a small sphere of it in water absorbs with its most prominent peak at 0.92 eV, where its cross-section for each volume is 13 μm² per μm³ and ε is −3.7 + 5.4i for the polarisation that absorbs most. By 5 eV that cross-section has risen further, to 90. The sphere's plasmon needs ε₁ near −3.5 and a small ε₂.", "From 2.93 eV to 3.38 eV, ε₁ is negative for one polarisation and positive for another, and that is the widest of several such stretches. But to count as hyperbolic it has to be larger in size than ε₂ in both, and no such range is 0.05 eV wide. Within that stretch it comes nearest at 3.09 eV, where ε is −5.7 + 23i across c and 5.7 + 23i along c."]}, "run_times": {"this_property": ["r²SCAN single point with independent-particle optics (7 atoms, 400 k-points, 99 bands, k·p interpolation between the k-points): 60 s on 4 vCPUs (AMD EPYC)."]}}